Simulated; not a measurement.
{"subject": "A step of wet etching: the Si–Ge bond of Si(OH)₃–GeH₃, attacked in water by HF with H₃O⁺, with 3 further water molecules", "context": "The cluster is a free molecule that stands for one site of SiGe, with no lattice to hold it. The etchant is met in acidified HF. Clusters and etchants are crossed systematically, so this needn't be a workable etch, and one step's rate isn't a film's etch rate.", "cluster_smiles": "O[Si:1](O)(O)[GeH3:2]", "etchant_smiles": "[FH:3].[OH3+]", "numbered_atoms": "1 is the centre, 2 leaves it, and 3 or an atom like it attacks. Protons on N, O, S and halogens are free to move, so the names are of the starting forms.", "total_charge": 1, "method": {"search": "A learned potential (OrbMol-v2), with a correction for the solvent that we fitted to DFT, searched at random for the complexes, intermediates and saddles, with protons passing directly or by way of the other molecules. It kept only paths on which the named etchant breaks the named bond, though a water may bind the centre too, and which leave the cluster's other bonds whole. So an attack by another of the molecules, on another bond or on a capping group may be faster. Most of that search ran on a quicker network that we taught to copy the potential, which then refined the lowest. All structures are closed shells, so no path by way of radicals, or of the solid's own electrons and holes, was searched.", "structures_and_vibrations": "B3LYP-D4 in PySCF, in a C-PCM continuum of water with SMD's radii (but at least 2 Å for metals), then converged the lowest candidates, followed each saddle downhill to both its ends by relaxations in short steps, and gave the vibrations, by differences of its forces. Its basis is def2-SVP on H to F, and def2-TZVP on heavier atoms without the main groups' f functions, with diffuse functions on N, chalcogens and halogens. Every structure, vibration and energy here is from DFT or beyond. ", "energies": "Final energies are single points by PySCF, in the def2-TZVPD basis with density fitting, in SMD's continuum of water at 25 °C, with SMD18's radii for Br and I and at least 2 Å for each metal. Elements past Kr have def2's scalar-relativistic core potentials, and there is no other relativity, no spin–orbit coupling and no counterpoise correction. The second continuum is C-PCM, with 1.2 times the van der Waals radii (1.32 Å for H, and at least 2.4 Å for metals) and no surface tensions. The values in a vacuum are on the same structures. There most ions with two or more negative charges don't bind their last electrons, which only the basis holds in. CCSD(T) is a composite estimate of its basis limit in a vacuum, with ωB97M-V's solvation energy added: Hartree–Fock in quadruple zeta, MP2's correlation extrapolated from triple and quadruple zeta (both by PySCF), and Psi4's DLPNO-CCSD(T) less its local MP2 in triple zeta, with its normal cut-offs, but for a tight one on pairs and looser ones on triples. The bases are jun-cc-pV(n+d)Z for H, B to F and Al to Cl, cc-pwCVnZ for the d block, and aug-cc-pwCVnZ less its highest diffuse shell for the heavier p block, with core potentials from Cu on. The d block's outer cores and the heavier p block's d shells are correlated, and other cores are frozen. On 14 small reactions of ours, the local approximation was 0.014 eV (0.6% of their mean size) from canonical CCSD(T) on average, and at most 0.04 eV (3%), and bound every complex a little too weakly.", "charges_and_bond_orders": "Charges, Wiberg's bond orders (both in intrinsic atomic orbitals) and frontier levels are ωB97M-V's in SMD. Atoms are numbered by their lines in that point's own structure, and angles are in degrees.", "free_energies": "A free energy adds to each method's energy the zero-point and thermal terms of a rigid rotor and harmonic oscillator, with Grimme's free-rotor entropy for soft modes, at 1 mol/L. Each state is the lowest arrangement that was found for it, with no symmetry number or entropy of conformers, so values are for one bond. Changes of conformer and of hydrogen bonds, the moves of protons away from an intermediate's centre or within the reactants' and products' complexes, and a metal's uptake of water are all taken to be fast.", "barriers_and_rates": "The barrier is the largest rise in free energy along the path, from the separate reactants, their complex, or any intermediate that is reached before that rise's top. B3LYP-D4, with estimated thermal terms, judges which minima off the path are so reached. But where such a minimum seemed deep enough to raise the barrier, and its way in lay within about 30 kJ/mol of that top, ωB97M-V at 25 °C settles it for all methods. Every method's barrier is along the path that is lowest by ωB97M-V, which needn't be its own lowest. Rates are Eyring's, with no tunnelling or recrossing. The continuum is that of pure water at 25 °C at every temperature, which is a rough stand-in for a hot or concentrated bath, and its own entropy is counted in the energy. Bringing molecules together costs a gas's entropy here, so a barrier from the separate reactants probably grows too fast with temperature, by roughly 15 kJ/mol in 100 K, and these rates give no reliable activation energy."}, "known_errors": "These calculations missed their check against measurements, in every method. On 31 measured rates of molecules in water, ωB97M-V's barriers are 13 kJ/mol (17%) off on average, which is over a hundredfold in rate. It orders 49 of 53 clearly different pairs of molecules' rates rightly, but its differences are about as far off as the measured ones are large. Against 19 etch rates of Si, Ge and their compounds, each taken as one site's barrier, it's 27 kJ/mol (30%) off, and orders only 16 of 21 clear pairs rightly, so it doesn't predict selectivities. Its 22 activation energies are 30 kJ/mol (51%) too low on average. No molecule tested an oxidation, fluoride's attack on Si, or any bond of Si or Ge but Si–O, and nothing tested HfO₂, ZrO₂, a low-k film or any III–V compound but AlN. For bonds of Ge, ωB97M-V rightly makes SiGe slower than Si in TMAH, but with a barrier 40 kJ/mol (46%) too high. That of Ge in H₂O₂ is 57 (83%) too high, which wrongly makes it slower than Si there, though it really etches far faster. In our own tests, three new searches in place of the one, with an earlier and less thorough way of following them up, moved 102 barriers by 4 kJ/mol (6%) on average, 13 of them by over 10, and by at most 26. Converging and vibrating the structures again in a triple-zeta basis on every atom moved 21 smaller cases' barriers by 1.2 kJ/mol (1.4%) on average, and by at most 4. The forces leave out the grid's response. Adding it, on a finer grid, moved 34 structures' free energies by 0.3 kJ/mol on average (0.4% of a typical barrier), and by at most 3.", "separate_reactants": {"about": "The zero of every level is the cluster alone at 1 mol/L, and the etchant together with its waters at 1 mol/L, each in the continuum. That leaves out the coming together of HF and H₃O⁺ from a dilute bath, whose free energy is +21 kJ/mol by ωB97M-V at 1 mol/L, from three waters round each.", "cluster": {"centre": "Si2", "centre's_charge": 1.61, "centre's_neighbours": [{"atoms": "Si2–Ge5", "group": "GeH₃, which leaves", "length_ang": 2.386, "bond_order": 0.88, "charge": 0.12}, {"atoms": "Si2–O1", "group": "OH", "length_ang": 1.647, "bond_order": 0.74, "charge": -0.92, "hydrogen_bonds_accepted": 0, "angle_from_the_leaving_atom": 112}, {"atoms": "Si2–O3", "group": "OH", "length_ang": 1.647, "bond_order": 0.74, "charge": -0.92, "hydrogen_bonds_accepted": 0, "angle_from_the_leaving_atom": 112}, {"atoms": "Si2–O4", "group": "OH", "length_ang": 1.647, "bond_order": 0.74, "charge": -0.92, "hydrogen_bonds_accepted": 0, "angle_from_the_leaving_atom": 112}], "highest_filled_eV": -9.786, "lowest_empty_eV": 0.733}, "etchant_with_its_waters": {"molecules": "HF + H₃O⁺ + 3 H₂O", "highest_filled_eV": -12.274, "imaginary_modes_counted_as_real_per_cm": ["30i"]}}, "mechanism": "associative: the centre takes a new group, and the bond breaks afterwards", "lowest_path_found": [{"point": "the reactants' complex", "molecules": "GeSiH₆O₃ + HF + H₃O⁺ + 3 H₂O", "free_energy_at_25_C_kJ_per_mol": {"ωB97M-V": 21.1, "PBE0-D3(BJ)": 16.5, "r²SCAN-D4": 19.5, "LC-ωPBE-D3(BJ)": 21.0, "ωB97M-V in C-PCM": 17.8}, "energy_without_thermal_terms_by_ωB97M-V_kJ_per_mol": -42.5, "centre": "Si2", "centre's_charge": 1.58, "centre's_neighbours": [{"atoms": "Si2–Ge5", "group": "GeH₃, which leaves", "length_ang": 2.38, "bond_order": 0.91, "charge": 0.15}, {"atoms": "Si2–O1", "group": "OH", "length_ang": 1.665, "bond_order": 0.68, "charge": -0.86, "hydrogen_bonds_accepted": 1, "angle_from_the_leaving_atom": 113}, {"atoms": "Si2–O3", "group": "OH", "length_ang": 1.645, "bond_order": 0.76, "charge": -0.91, "hydrogen_bonds_accepted": 0, "angle_from_the_leaving_atom": 114}, {"atoms": "Si2–O4", "group": "OH", "length_ang": 1.641, "bond_order": 0.76, "charge": -0.89, "hydrogen_bonds_accepted": 1, "angle_from_the_leaving_atom": 107}]}, {"point": "saddle 1", "what": "Between the two ends of its descents, Si2–F6 forms, H19 moves from F6 to O9 and H24 moves from O9 to O8.", "unstable_mode_per_cm": "172i", "that_mode_mostly_changes": ["Si2–F6", "F6–H19"], "free_energy_at_25_C_kJ_per_mol": {"ωB97M-V": 65.3, "PBE0-D3(BJ)": 67.1, "r²SCAN-D4": 61.1, "LC-ωPBE-D3(BJ)": 68.5, "ωB97M-V in C-PCM": 68.5}, "energy_without_thermal_terms_by_ωB97M-V_kJ_per_mol": -4.0, "centre": "Si2", "centre's_charge": 1.56, "centre's_neighbours": [{"atoms": "Si2–Ge5", "group": "GeH₃, which leaves", "length_ang": 2.379, "bond_order": 0.9, "charge": 0.16}, {"atoms": "Si2–O1", "group": "OH", "length_ang": 1.673, "bond_order": 0.7, "charge": -0.87, "hydrogen_bonds_accepted": 1, "angle_from_the_leaving_atom": 117}, {"atoms": "Si2–O3", "group": "OH", "length_ang": 1.703, "bond_order": 0.65, "charge": -0.88, "hydrogen_bonds_accepted": 1, "angle_from_the_leaving_atom": 103}, {"atoms": "Si2–O4", "group": "OH", "length_ang": 1.676, "bond_order": 0.69, "charge": -0.84, "hydrogen_bonds_accepted": 1, "angle_from_the_leaving_atom": 120}, {"atoms": "Si2–F6", "group": "F", "length_ang": 2.189, "bond_order": 0.21, "charge": -0.62, "hydrogen_bonds_accepted": 1, "angle_from_the_leaving_atom": 80}], "other_changing_bonds": [{"atoms": "F6–H19", "length_ang": 1.286, "bond_order": 0.28}, {"atoms": "O8–H24", "length_ang": 1.513, "bond_order": 0.2}, {"atoms": "O9–H19", "length_ang": 1.095, "bond_order": 0.54}, {"atoms": "O9–H24", "length_ang": 1.036, "bond_order": 0.63}]}, {"point": "intermediate 1", "what": "an adduct", "molecules": "GeSiH₆O₃F⁻ + 2 H₃O⁺ + 2 H₂O", "free_energy_at_25_C_kJ_per_mol": {"ωB97M-V": 48.1, "PBE0-D3(BJ)": 48.7, "r²SCAN-D4": 42.2, "LC-ωPBE-D3(BJ)": 50.4, "ωB97M-V in C-PCM": 54.8}, "energy_without_thermal_terms_by_ωB97M-V_kJ_per_mol": -28.6, "centre": "Si2", "centre's_charge": 1.59, "centre's_neighbours": [{"atoms": "Si2–Ge5", "group": "GeH₃, which leaves", "length_ang": 2.395, "bond_order": 0.86, "charge": 0.11}, {"atoms": "Si2–O1", "group": "OH", "length_ang": 1.816, "bond_order": 0.49, "charge": -0.81, "hydrogen_bonds_accepted": 2, "angle_from_the_leaving_atom": 91}, {"atoms": "Si2–O3", "group": "OH", "length_ang": 1.708, "bond_order": 0.65, "charge": -0.84, "hydrogen_bonds_accepted": 1, "angle_from_the_leaving_atom": 122}, {"atoms": "Si2–O4", "group": "OH", "length_ang": 1.69, "bond_order": 0.69, "charge": -0.87, "hydrogen_bonds_accepted": 1, "angle_from_the_leaving_atom": 122}, {"atoms": "Si2–F6", "group": "F", "length_ang": 1.738, "bond_order": 0.48, "charge": -0.65, "hydrogen_bonds_accepted": 0, "angle_from_the_leaving_atom": 89}]}, {"point": "saddle 2", "what": "Between the two ends of its descents, Si2–Ge5 breaks.", "unstable_mode_per_cm": "84i", "that_mode_mostly_changes": ["Si2–Ge5"], "free_energy_at_25_C_kJ_per_mol": {"ωB97M-V": 73.0, "PBE0-D3(BJ)": 78.3, "r²SCAN-D4": 74.3, "LC-ωPBE-D3(BJ)": 96.6, "ωB97M-V in C-PCM": 90.9}, "energy_without_thermal_terms_by_ωB97M-V_kJ_per_mol": 4.7, "centre": "Si2", "centre's_charge": 1.94, "centre's_neighbours": [{"atoms": "Si2–Ge5", "group": "GeH₃, which leaves", "length_ang": 3.214, "bond_order": 0.22, "charge": -0.35}, {"atoms": "Si2–O1", "group": "OH", "length_ang": 1.654, "bond_order": 0.7, "charge": -0.86, "hydrogen_bonds_accepted": 1, "angle_from_the_leaving_atom": 80}, {"atoms": "Si2–O3", "group": "OH", "length_ang": 1.627, "bond_order": 0.79, "charge": -0.89, "hydrogen_bonds_accepted": 0, "angle_from_the_leaving_atom": 84}, {"atoms": "Si2–O4", "group": "OH", "length_ang": 1.657, "bond_order": 0.69, "charge": -0.84, "hydrogen_bonds_accepted": 1, "angle_from_the_leaving_atom": 80}, {"atoms": "Si2–F6", "group": "F", "length_ang": 1.619, "bond_order": 0.59, "charge": -0.6, "hydrogen_bonds_accepted": 0, "angle_from_the_leaving_atom": 176}]}, {"point": "intermediate 2", "what": "an intermediate with the bond broken and a new group on the centre", "molecules": "SiH₃O₃F + GeH₃⁻ + 2 H₃O⁺ + 2 H₂O", "free_energy_at_25_C_kJ_per_mol": {"ωB97M-V": 61.0, "PBE0-D3(BJ)": 64.2, "r²SCAN-D4": 56.6, "LC-ωPBE-D3(BJ)": 85.5, "ωB97M-V in C-PCM": 81.3}, "energy_without_thermal_terms_by_ωB97M-V_kJ_per_mol": -10.6, "centre": "Si2", "centre's_charge": 2.02, "centre's_neighbours": [{"atoms": "Si2–Ge5", "group": "GeH₃, which leaves", "length_ang": 4.132, "bond_order": 0, "charge": -0.31}, {"atoms": "Si2–O1", "group": "OH", "length_ang": 1.619, "bond_order": 0.77, "charge": -0.89, "hydrogen_bonds_accepted": 1, "angle_from_the_leaving_atom": 45}, {"atoms": "Si2–O3", "group": "OH", "length_ang": 1.616, "bond_order": 0.8, "charge": -0.9, "hydrogen_bonds_accepted": 0, "angle_from_the_leaving_atom": 92}, {"atoms": "Si2–O4", "group": "OH", "length_ang": 1.638, "bond_order": 0.71, "charge": -0.87, "hydrogen_bonds_accepted": 1, "angle_from_the_leaving_atom": 83}, {"atoms": "Si2–F6", "group": "F", "length_ang": 1.605, "bond_order": 0.63, "charge": -0.58, "hydrogen_bonds_accepted": 0, "angle_from_the_leaving_atom": 150}]}, {"point": "saddle 3", "what": "Between the two ends of its descents, H11 moves from O1 to Ge5 and H26 moves from O10 to O1.", "unstable_mode_per_cm": "719i", "that_mode_mostly_changes": ["Ge5–H11", "O1–H11"], "free_energy_at_25_C_kJ_per_mol": {"ωB97M-V": 60.6, "PBE0-D3(BJ)": 60.6, "r²SCAN-D4": 50.2, "LC-ωPBE-D3(BJ)": 80.8, "ωB97M-V in C-PCM": 78.3}, "energy_without_thermal_terms_by_ωB97M-V_kJ_per_mol": -4.2, "note": "By ωB97M-V, with the thermal terms, it lies under a neighbouring minimum, and so is no barrier from that side.", "centre": "Si2", "centre's_charge": 2.01, "centre's_neighbours": [{"atoms": "Si2–Ge5", "group": "GeH₃, which leaves", "length_ang": 4.058, "bond_order": 0, "charge": -0.19}, {"atoms": "Si2–O1", "group": "OH", "length_ang": 1.608, "bond_order": 0.8, "charge": -0.93, "hydrogen_bonds_accepted": 1, "angle_from_the_leaving_atom": 44}, {"atoms": "Si2–O3", "group": "OH", "length_ang": 1.623, "bond_order": 0.78, "charge": -0.91, "hydrogen_bonds_accepted": 0, "angle_from_the_leaving_atom": 92}, {"atoms": "Si2–O4", "group": "OH", "length_ang": 1.648, "bond_order": 0.7, "charge": -0.87, "hydrogen_bonds_accepted": 1, "angle_from_the_leaving_atom": 86}, {"atoms": "Si2–F6", "group": "F", "length_ang": 1.605, "bond_order": 0.63, "charge": -0.58, "hydrogen_bonds_accepted": 0, "angle_from_the_leaving_atom": 153}], "other_changing_bonds": [{"atoms": "O1–H11", "length_ang": 1.158, "bond_order": 0.46}, {"atoms": "O1–H26", "length_ang": 1.51, "bond_order": 0.19}, {"atoms": "Ge5–H11", "length_ang": 1.941, "bond_order": 0.43}, {"atoms": "O10–H26", "length_ang": 1.037, "bond_order": 0.63}]}, {"point": "the products' complex", "molecules": "SiH₃O₃F + GeH₄ + H₃O⁺ + 3 H₂O", "free_energy_at_25_C_kJ_per_mol": {"ωB97M-V": -99.2, "PBE0-D3(BJ)": -82.6, "r²SCAN-D4": -91.7, "LC-ωPBE-D3(BJ)": -87.2, "ωB97M-V in C-PCM": -90.8}, "energy_without_thermal_terms_by_ωB97M-V_kJ_per_mol": -163.9, "centre": "Si2", "centre's_charge": 2.0, "centre's_neighbours": [{"atoms": "Si2–Ge5", "group": "GeH₄, which leaves", "length_ang": 4.436, "bond_order": 0, "charge": 0.39}, {"atoms": "Si2–O1", "group": "OH", "length_ang": 1.613, "bond_order": 0.8, "charge": -0.93, "hydrogen_bonds_accepted": 0}, {"atoms": "Si2–O3", "group": "OH", "length_ang": 1.64, "bond_order": 0.72, "charge": -0.88, "hydrogen_bonds_accepted": 1}, {"atoms": "Si2–O4", "group": "OH", "length_ang": 1.615, "bond_order": 0.8, "charge": -0.93, "hydrogen_bonds_accepted": 0}, {"atoms": "Si2–F6", "group": "F", "length_ang": 1.607, "bond_order": 0.62, "charge": -0.59, "hydrogen_bonds_accepted": 0}]}], "barrier": {"at_25_C_kJ_per_mol": {"ωB97M-V": 73.0, "PBE0-D3(BJ)": 78.3, "r²SCAN-D4": 74.3, "LC-ωPBE-D3(BJ)": 96.6, "ωB97M-V in C-PCM": 90.9}, "range_over_the_methods_kJ_per_mol": 23.6, "that_range_as_percent_of_ωB97M-V's_barrier": 32, "by_ωB97M-V_it_runs": "from the separate reactants to saddle 2", "its_parts_by_ωB97M-V_kJ_per_mol": {"energy_in_a_vacuum": 72.6, "the_continuum": -67.8, "zero_point_energy": 14.7, "thermal_enthalpy": -0.3, "minus_T_times_entropy": 53.8}, "the_same_rise_by_the_structures'_B3LYP-D4_kJ_per_mol": 88.0}, "rates": [{"celsius": 25, "barrier_by_ωB97M-V_kJ_per_mol": 73.0, "log10_of_the_rate_per_second_with_1_mol_per_L_of_etchant_with_its_parts_together": {"ωB97M-V": 0.0, "PBE0-D3(BJ)": -0.9, "r²SCAN-D4": -0.2, "LC-ωPBE-D3(BJ)": -4.1, "ωB97M-V in C-PCM": -3.1}}, {"celsius": 80, "barrier_by_ωB97M-V_kJ_per_mol": 83.6, "log10_of_the_rate_per_second_with_1_mol_per_L_of_etchant_with_its_parts_together": {"ωB97M-V": 0.5, "PBE0-D3(BJ)": -0.3, "r²SCAN-D4": 0.3, "LC-ωPBE-D3(BJ)": -3.0, "ωB97M-V in C-PCM": -2.2}}], "other_minima": [{"point": "intermediate 3", "what": "an adduct", "molecules": "GeSiH₇O₃F + H₃O⁺ + 3 H₂O", "free_energy_at_25_C_kJ_per_mol": {"ωB97M-V": 13.4, "PBE0-D3(BJ)": 20.9, "r²SCAN-D4": 19.4, "LC-ωPBE-D3(BJ)": 20.3, "ωB97M-V in C-PCM": 15.7}, "energy_without_thermal_terms_by_ωB97M-V_kJ_per_mol": -63.7, "centre": "Si2", "centre's_charge": 1.59, "centre's_neighbours": [{"atoms": "Si2–Ge5", "group": "GeH₃, which leaves", "length_ang": 2.391, "bond_order": 0.88, "charge": 0.13}, {"atoms": "Si2–O1", "group": "OH₂", "length_ang": 1.952, "bond_order": 0.36, "charge": -0.71, "hydrogen_bonds_accepted": 0, "angle_from_the_leaving_atom": 88}, {"atoms": "Si2–O3", "group": "OH", "length_ang": 1.692, "bond_order": 0.66, "charge": -0.85, "hydrogen_bonds_accepted": 1, "angle_from_the_leaving_atom": 120}, {"atoms": "Si2–O4", "group": "OH", "length_ang": 1.666, "bond_order": 0.73, "charge": -0.91, "hydrogen_bonds_accepted": 0, "angle_from_the_leaving_atom": 122}, {"atoms": "Si2–F6", "group": "F", "length_ang": 1.706, "bond_order": 0.51, "charge": -0.64, "hydrogen_bonds_accepted": 0, "angle_from_the_leaving_atom": 94}], "imaginary_modes_counted_as_real_per_cm": ["29i"]}], "net_reaction": {"about": "That bond's reaction with the neutral reagent, between separate molecules in the continuum with no explicit water, each at 1 mol/L but for water, which is pure. Against eight measured equilibria, ωB97M-V's net reactions are 28 kJ/mol (109%) too favourable for the four in which HF replaces a borate's OH, and 6 (47%) off on average for the rest. Against the NBS tables (Wagman et al., J. Phys. Chem. Ref. Data 11, Suppl. 2, 1982), ωB97M-V in SMD hydrates a lone HF 14 kJ/mol (43%) too weakly, and a water 4 kJ/mol (16%) too strongly, which by itself makes the side with HF too high.", "smiles": "F + O[Si](O)(O)[GeH3] >> O[Si](O)(O)F + [GeH4]", "free_energy_at_25_C_kJ_per_mol": {"ωB97M-V": -145.7, "PBE0-D3(BJ)": -129.1, "r²SCAN-D4": -145.1, "LC-ωPBE-D3(BJ)": -136.2, "CCSD(T)": -143.8, "ωB97M-V in C-PCM": -147.5}, "energy_without_thermal_terms_by_ωB97M-V_kJ_per_mol": -137.9}, "other_saddles_or_held_points": {"about": "These are the structures' own B3LYP-D4 energies, with no thermal terms, above the reactants' complex. None is on the paths above.", "list": [{"between": ["the reactants' complex", "intermediate 3"], "is_a_saddle": true, "energy_kJ_per_mol": 49.5, "changing_bonds_ang": ["Si–F 2.21", "O–H 1.49", "F–H 1.27", "O–H 1.52", "O–H 1.11", "O–H 1.03", "O–H 1.04"]}, {"between": ["intermediate 3", "intermediate 2"], "is_a_saddle": true, "energy_kJ_per_mol": 78.8, "changing_bonds_ang": ["Si–Ge 3.11", "O–H 1.53", "O–H 1.04"]}, {"between": ["the products' complex", "intermediate 3"], "is_a_saddle": true, "energy_kJ_per_mol": 113.2, "changing_bonds_ang": ["Si–Ge 3.28"]}]}, "starts_in_the_search": 8428, "series": ["Si–GeH₃, with OH or GeH₃ on the centre, in which what changes is the number of GeH₃ groups on the centre", "Si–GeH₃, with H or OH on the centre, in which what changes is the number of OH groups on the centre", "Si–GeH₃, with OH or F on the centre, in which what changes is the number of F groups on the centre", "M(OH)₃–M′H₃, in which what changes is the elements M and M′", "Si(OH)₃–GeH₃ with each etchant"], "structures_ang": {"the separate cluster": ["O -0.523 -1.989 -0.038", "Si 0.410 -0.636 0.072", "O 1.190 -0.722 1.519", "O 1.567 -0.769 -1.092", "Ge -0.868 1.366 -0.151", "H -1.134 -2.079 -0.785", "H 0.675 -0.618 2.335", "H 2.160 -0.019 -1.254", "H -1.792 1.560 1.068", "H -1.745 1.314 -1.419", "H 0.060 2.593 -0.255"], "the reactants' complex": ["O 1.379 -1.154 0.438", "Si 0.554 -0.305 1.609", "O 0.200 -1.441 2.745", "O -0.778 0.282 0.854", "Ge 1.779 1.557 2.444", "F 0.942 1.798 -2.390", "O -2.564 -1.374 -0.273", "O -0.606 2.455 -0.717", "O -1.231 -1.616 -2.657", "O 1.067 -0.758 -2.124", "H 2.156 -1.683 0.680", "H -0.158 -1.164 3.603", "H -0.706 1.679 -0.100", "H 3.148 1.095 2.978", "H 2.005 2.582 1.316", "H 1.006 2.240 3.588", "H 1.049 0.238 -2.260", "H -2.676 -2.207 0.216", "H -3.457 -0.998 -0.341", "H -1.460 -0.337 0.469", "H 0.260 2.121 -1.634", "H -0.255 3.182 -0.176", "H -1.764 -1.594 -1.824", "H -1.226 -2.543 -2.945", "H 0.114 -1.133 -2.358", "H 1.222 -0.921 -1.139"], "saddle 1": ["O -0.742 -0.751 -1.014", "Si 0.159 0.163 0.060", "O 1.278 0.897 -0.993", "O 1.325 -0.694 0.906", "Ge -0.945 2.014 1.067", "F -1.073 -0.881 1.539", "O 3.719 -1.283 0.235", "O -3.475 -0.696 -1.154", "O -3.439 -1.051 1.355", "O 3.543 -0.161 -1.954", "H -0.378 -0.760 -1.915", "H 0.947 1.644 -1.514", "H 2.776 -1.057 0.573", "H -2.477 1.862 0.986", "H -0.557 2.131 2.555", "H -0.565 3.344 0.376", "H 0.950 -1.259 1.601", "H 4.360 -0.854 0.830", "H -2.355 -0.966 1.482", "H 3.769 -0.805 -0.730", "H -3.782 0.183 -1.428", "H -2.487 -0.663 -1.213", "H -3.862 -0.322 1.841", "H -3.586 -0.878 0.344", "H 4.200 0.535 -2.117", "H 2.696 0.309 -1.715"], "intermediate 1": ["O -0.213 0.371 -0.563", "Si 1.126 -0.035 0.595", "O 2.049 -0.593 -0.729", "O 1.294 1.602 0.979", "Ge -0.316 -1.497 1.828", "F 2.427 -0.452 1.669", "O -0.855 3.113 1.694", "O -2.232 1.487 0.361", "O -1.240 -1.691 -2.027", "O 1.160 -2.006 -2.628", "H 0.067 0.938 -1.303", "H 1.350 -1.599 -3.492", "H 0.000 2.667 1.454", "H -1.760 -1.606 1.287", "H 0.263 -2.931 1.853", "H -0.421 -1.051 3.306", "H -0.799 4.009 1.326", "H -1.780 2.249 0.918", "H 2.937 -0.896 -0.479", "H -1.589 -2.410 -1.476", "H -2.751 1.895 -0.354", "H -1.398 0.971 -0.074", "H 2.019 1.774 1.600", "H -1.030 -0.949 -1.404", "H 1.576 -1.405 -1.885", "H 0.115 -1.956 -2.455"], "saddle 2": ["O -1.830 0.090 0.729", "Si -1.435 -1.313 -0.052", "O -2.186 -2.689 0.385", "O 0.115 -1.389 -0.634", "Ge 0.177 -1.732 2.698", "F -2.163 -1.018 -1.468", "O 1.001 -0.155 -2.687", "O -0.027 2.188 -2.478", "O 1.955 1.161 0.990", "O -0.224 2.134 0.165", "H -1.764 0.061 1.699", "H -1.872 -3.066 1.224", "H 0.809 -1.547 0.030", "H -0.322 -0.944 3.984", "H 1.601 -0.999 2.614", "H 0.710 -3.021 3.452", "H 0.687 1.758 0.516", "H 0.586 0.785 -2.669", "H 0.644 -0.679 -1.876", "H 0.706 -0.607 -3.499", "H 0.530 2.903 -2.833", "H -0.890 2.282 -2.917", "H 2.471 1.776 1.535", "H 1.790 0.382 1.563", "H -0.911 1.428 0.364", "H -0.161 2.210 -0.836"], "intermediate 2": ["O -1.533 0.021 0.702", "Si -1.992 -1.067 -0.407", "O -2.895 -2.298 0.121", "O -0.655 -1.708 -1.104", "Ge 0.355 -1.142 2.993", "F -2.801 -0.231 -1.513", "O 1.429 -0.213 -1.673", "O 0.109 1.918 -2.457", "O 2.162 0.837 0.592", "O -0.085 2.112 0.162", "H -0.983 -0.355 1.515", "H -3.762 -2.151 0.531", "H -0.714 -2.517 -1.639", "H 0.650 -2.693 3.179", "H 0.398 -0.762 4.535", "H 1.888 -0.746 2.711", "H -0.072 2.175 -0.846", "H 0.681 -0.856 -1.456", "H 0.979 0.589 -2.095", "H 1.805 0.119 -0.788", "H 0.555 2.613 -2.970", "H -0.723 1.731 -2.925", "H 3.031 1.268 0.656", "H 2.076 0.252 1.381", "H 0.827 1.749 0.414", "H -0.728 1.354 0.382"], "saddle 3": ["O -1.512 0.110 0.665", "Si -2.087 -0.890 -0.455", "O -3.147 -2.007 0.057", "O -0.801 -1.573 -1.227", "Ge 0.150 -1.220 2.915", "F -2.921 -0.046 -1.536", "O 1.392 -0.229 -1.676", "O 0.294 2.041 -2.402", "O 2.210 0.688 0.630", "O 0.018 2.094 0.230", "H -0.939 -0.385 1.541", "H -2.900 -2.623 0.764", "H -0.942 -2.302 -1.855", "H 1.713 -0.942 2.763", "H 0.237 -2.791 3.049", "H 0.024 -0.851 4.445", "H 0.057 2.214 -0.768", "H 0.583 -0.811 -1.494", "H 1.026 0.626 -2.074", "H 1.786 0.035 -0.778", "H 0.832 2.721 -2.841", "H -0.520 1.962 -2.929", "H 3.104 1.062 0.694", "H 2.096 0.097 1.406", "H 0.909 1.693 0.478", "H -0.662 1.329 0.398"], "the products' complex": ["O 2.519 -0.593 0.827", "Si 1.602 0.734 0.819", "O 1.374 1.172 -0.745", "O 0.233 0.651 1.671", "Ge -1.870 3.377 0.024", "F 2.474 1.878 1.534", "O -0.528 -2.242 -0.817", "O 0.670 -0.815 -2.525", "O -1.940 -0.484 0.511", "O 1.299 -3.023 0.894", "H 2.107 -1.490 0.882", "H 0.857 1.971 -0.938", "H -0.583 0.250 1.278", "H -2.160 2.237 -0.971", "H -2.322 2.959 1.432", "H -2.631 4.640 -0.414", "H 0.953 -3.282 1.765", "H -0.018 -1.689 -1.540", "H -1.125 -1.595 -0.316", "H -0.358 3.669 0.033", "H 1.454 -1.240 -2.909", "H 1.009 -0.061 -1.989", "H -2.624 -0.832 1.107", "H -2.390 0.169 -0.053", "H 0.155 -2.589 -0.158", "H 1.845 -3.771 0.598"], "intermediate 3": ["O 0.880 -0.253 -0.416", "Si 1.140 -0.159 1.516", "O -0.440 0.440 1.609", "O 2.334 0.931 1.117", "Ge 1.504 -2.523 1.484", "F 1.379 -0.011 3.198", "O -2.359 0.223 -0.074", "O -1.191 -1.764 -1.346", "O -2.059 2.161 -1.672", "O 0.688 2.087 -1.706", "H 0.833 0.617 -0.907", "H -0.741 0.631 2.512", "H 2.794 1.305 1.884", "H 1.523 -3.134 2.901", "H 2.857 -2.858 0.817", "H 0.414 -3.261 0.674", "H 0.164 -0.835 -0.780", "H -2.281 1.039 -0.719", "H -2.079 -0.584 -0.603", "H -1.618 0.334 0.626", "H -1.210 -2.655 -0.960", "H -1.307 -1.883 -2.303", "H -1.077 2.252 -1.730", "H -2.386 3.008 -1.330", "H 1.108 2.096 -2.583", "H 1.130 2.795 -1.207"]}, "run_times": ["search by a learned potential (OrbMol-v2) plus a model of solvation (26 atoms): 686 s on 32 vCPUs (AMD EPYC).", "convergence of saddles, with the descents to their ends, by B3LYP-D4 in C-PCM water, in PySCF, 6 runs (26 atoms): 604 to 2,142 s each on 8 vCPUs (AMD EPYC, Intel Xeon).", "relaxation of the lowest candidates by B3LYP-D4 in C-PCM water, in PySCF, 7 runs (26 atoms): 216 to 733 s each on 8 vCPUs (AMD EPYC, Intel Xeon).", "vibrations by B3LYP-D4 in C-PCM water, in PySCF, 9 runs (26 atoms): 655 to 1,172 s each on 16 vCPUs (AMD EPYC, Intel Xeon).", "def2-TZVPD single points in PySCF, in four functionals in SMD water, and in ωB97M-V also in C-PCM and a vacuum, 17 runs (2 to 26 atoms): 11 to 1,555 s each on 4 vCPUs (AMD EPYC).", "search by a learned potential (OrbMol-v2) plus a model of solvation, 2 runs (11 to 15 atoms): 26 to 392 s each on 16 vCPUs (AMD EPYC).", "relaxation of the lowest candidates by B3LYP-D4 in C-PCM water, in PySCF, 5 runs (2 to 15 atoms): 12 to 165 s each on 4 vCPUs (AMD EPYC, Intel Xeon).", "vibrations by B3LYP-D4 in C-PCM water, in PySCF, 5 runs (2 to 15 atoms): 7 to 311 s each on 4 vCPUs (AMD EPYC, Intel Xeon).", "search by a learned potential (OrbMol-v2) plus a model of solvation, 3 runs (2 to 8 atoms): 11 to 142 s each on 4 vCPUs (AMD EPYC)."]}